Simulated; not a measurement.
{"formula": "YFe4As2", "space_group": "P4_2/mnm", "property": "Bader charges", "method": {"name": "r²SCAN, with Bader's analysis of the density", "program": "our DFT code", "known_error": "In our tests on over 100 crystals, our DFT code's and VASP's mean charges of an element differed by 0.01 e in the median, and by about 0.3 e at most, in perchlorates, where our DFT code's match a calculation with all the electrons."}, "notes": ["A Bader charge is not an oxidation state: in a salt it's usually smaller, and in an alloy it also counts how the atoms share the space.", "Our own script averages the atoms' charges, and gives any maximum of the density on a bond between two like atoms of a non-metal or metalloid to those atoms.", "Electrons between the atoms, as in an electride, count as an atom's unless the density has a maximum there.", "The remaining notes are on the crystal's structure and ground state.", "r²SCAN puts the magnetic metals Cr, Fe and Co too low in energy beside many of their compounds, so one that has been made can seem unstable, most of all where that element is among its competing phases.", "r²SCAN can give a metal moments that are too large, or that the real one lacks, and can choose the wrong order."], "values": {"mean_charges_e": {"Y": 1.68, "Fe": 0.21, "As": -1.26}, "mean_basin_volumes_Å3": {"Y": 15.0, "Fe": 12.6, "As": 20.5}}, "structure": {"cell": {"a": 7.565, "c": 3.724}, "sites": [["Y", "2a", 0, 0, 0], ["Fe", "8i", 0.15, 0.5828, 0], ["As", "4f", 0.2861, 0.2861, 0]], "relaxed_in": "r²SCAN", "starting_structure": "a guess, made by putting other elements into another crystal's structure, and relaxing or resizing it with learned potentials"}, "ground_state": {"method": "r²SCAN", "program": "our DFT code", "energy_above_hull_meV_per_atom": 106, "magnetic_order": "ferromagnetic"}, "run_times": {"this_property": ["Our DFT code, r²SCAN single point with Bader charges (14 atoms, 400 k-points, spin-polarised): 34 s on 16 vCPUs (AMD EPYC)."]}}